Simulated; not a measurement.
{"formula": "Fr2Ni3Se4", "space_group": "Fmmm", "property": "band gap", "method": {"name": "HSE06, without phonons or spin–orbit coupling, but for the values that name the coupling", "program": "dft", "known_error": "In our tests on eight compounds of Cr, Fe, Co or Ni without moments, HSE06's gap was always wider than the measured one, by 0.5 to 2.3 eV, about as much as it lay above plain r²SCAN's."}, "notes": ["HSE06's band edges were sought on its k-mesh, at points where the ground state's bands lie at or near their edges, and where its own levels pointed to a narrower gap. So a place that symmetry doesn't fix is usually taken from those bands, and is only rough.", "The change that spin–orbit coupling makes to the gap is from HSE06 made self-consistent with it.", "Coordinates of k are in the reciprocal axes of the conventional cell.", "The remaining notes are on the crystal's structure and ground state.", "Nearly all the compounds of Fr from which the hull is built are copies of like elements' compounds, so a missing competing phase is likelier than usual."], "values": {"band_gap_eV": 1.96, "gap_type": "indirect", "valence_top_at": "near k = (0.68, 0, 0)", "conduction_bottom_at": "near k = (0.38, 0, 0.99)", "least_direct_gap_eV": 2.37, "least_direct_gap_at": "near k = (0.2, 0.68, 1)", "band_gap_with_spin_orbit_eV": 1.95, "least_direct_gap_with_spin_orbit_eV": 2.35}, "structure": {"cell": {"a": 6.196, "b": 10.572, "c": 14.85}, "sites": [["Fr", "8i", 0, 0, 0.339], ["Ni", "4a", 0, 0, 0], ["Ni", "8e", 0.25, 0.25, 0], ["Se", "16m", 0, 0.1675, 0.1014]], "relaxed_in": "r²SCAN+rVV10", "starting_structure": "a guess, made by putting other elements into another crystal's structure, with its cell estimated from like compounds, by learned potentials and a fit to DFT's volumes"}, "ground_state": {"method": "r²SCAN+rVV10", "program": "dft", "energy_above_hull_meV_per_atom": 0, "band_gap_eV": 0.85, "band_gap_with_spin_orbit_eV": 0.85, "magnetic_order": "none"}, "run_times": {"this_property": ["HSE06 single point with band energies (9 atoms, 63 k-points, bands at 9 k-points): 15 s on 32 vCPUs (AMD EPYC).", "HSE06 single point with band energies (9 atoms, 3×3×3 k-mesh, bands at 2 k-points): 18 s on 16 vCPUs (Intel Xeon).", "HSE06+SOC single point with band energies (9 atoms, 3×3×3 k-mesh, bands at 2 k-points): 11 min on 32 vCPUs (Intel Xeon).", "Together these used 6.0 vCPU-hours."]}}